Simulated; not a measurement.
{"material": "amorphous Sn₆₇Zn₁₇In₁₆ oxide", "family": "amorphous oxide semiconductors", "design": {"base": "Sn", "second": "In", "second_percent": 16, "third": "Zn", "third_percent": 17, "fourth": null, "fourth_percent": 0}, "nominal_atomic_percent": {"In": 5.82, "O": 63.64, "Sn": 24.36, "Zn": 6.18}, "method": "One cell of this glass, which learned potentials quenched from the melt and DFT then relaxed. One cell's values scatter about the glass's. Springs kept the hot anions from pairing. So fast a quench leaves more disorder than a real glass has, and the composition may really crystallise or unmix. VASP then calculated the cells in r²SCAN+rVV10 at one k-point, without spin. A cell counts as relaxed if no force is over 0.15 eV/Å. A learned potential proposes how the ions follow a strain or a field, and directions in which it slides are pinned. That can leave one cell's modulus a fifth too high. The moduli are Voigt's averages, an upper bound. Neighbours are counted within 1.32 times the cation's usual distance to its three nearest anions, and their means are over the cations. The mean bond length averages each kind of bond's median. The formation energy is from the elements' crystals and molecules, whose runs had their own cutoff and k-meshes, with no correction. The electrons' responses are plain r²SCAN's. The spectrum is of independent electrons on a finer mesh, with the empty bands raised by HSE06's shift. Tauc's line is fitted where α is 30,000 to 200,000 per cm, and no gap is given where it ends well below the cells' lowest transitions. The index is at 633 nm, from ε∞ in a finite field, with that spectrum's dispersion.", "check_against_measurements": {"summary": "Against measurements on dense films and bulk glasses of oxides and oxynitrides, this method's mean error, and its root-mean-square error in a change, were: density 1% low and 5% (45 cases); Young's modulus 18% low and 21% (29 cases); index 1% high and 3% (34 cases); dielectric constant κ 3% low and 37% (76 cases); Tauc gap 13% low and 23% (31 cases, and 1 with no value). Over amorphous materials of all sorts, they were 1% high and 2% for 50 bond lengths, and 1% high and 13% for 53 coordination numbers. No formation energy or thermal conductivity was compared.", "properties": {"density": {"bar": "met", "least_change_taken_as_resolved": "12%"}, "Young's modulus": {"bar": "missed, with an error in a change of 21% (23% among films), against a bar of 11% and 64% for predicting no change", "least_change_taken_as_resolved": "26%"}, "refractive index": {"bar": "missed, with an error in a change of 4.1% among films, against a bar of 3.5% and 19% for predicting no change", "least_change_taken_as_resolved": "7%"}, "dielectric constant κ": {"bar": "missed, with an error in a change of 37% (45% among films), against a bar of 15% and 90% for predicting no change", "least_change_taken_as_resolved": "57%"}, "mean bond length": {"bar": "missed, with an error in a change of 2.7% among films, against a bar of 2% and 22% for predicting no change", "least_change_taken_as_resolved": "4%"}, "mean coordination number": {"bar": "missed, with an error in a change of 13% (15% among films), against a bar of 10% and 69% for predicting no change", "least_change_taken_as_resolved": "17%"}}}, "atoms_in_the_cell": {"In": 6, "O": 65, "Sn": 25, "Zn": 6}, "density_g_per_cm3": 6.497, "youngs_modulus_gpa": 118.918, "mean_coordination": 5.676, "mean_bond_length_angstrom": 2.073, "formation_energy_ev_per_atom": -1.739, "bulk_modulus_gpa": 124.134, "shear_modulus_gpa": 44.361, "failures": [], "structure_from_the_learned_potential": {"cubic_cell_side_angstrom": 10.928, "positions_angstrom": {"In": [[9.981, 1.943, 2.537], [7.563, 8.958, 9.368], [4.923, 10.096, 4.277], [4.954, 9.911, 7.969], [7.347, 4.672, 9.867], [4.521, 6.752, 9.037]], "O": [[3.234, 8.598, 8.73], [2.618, 8.051, 2.136], [0.91, 9.205, 0.251], [3.746, 6.859, 0.089], [4.278, 1.696, 0.915], [2.214, 2.6, 10.078], [9.277, 5.169, 10.605], [7.161, 4.787, 5.37], [2.02, 4.324, 5.419], [5.51, 9.709, 2.276], [6.905, 2.62, 9.975], [10.876, 6.665, 7.192], [1.998, 8.252, 5.752], [1.033, 7.027, 9.595], [0.608, 9.227, 3.421], [1.57, 5.022, 0.765], [0.451, 4.4, 8.821], [3.572, 2.125, 4.909], [7.158, 10.422, 4.287], [6.742, 0.852, 1.371], [3.228, 10.147, 0.326], [9.35, 0.068, 1.868], [7.083, 2.645, 7.105], [9.772, 8.552, 5.224], [1.634, 0.439, 5.768], [10.438, 2.852, 0.539], [0.126, 1.801, 4.361], [3.58, 5.769, 3.037], [0.456, 0.499, 9.833], [7.249, 7.794, 5.696], [5.922, 8.137, 8.421], [3.372, 0.352, 8.55], [6.538, 6.339, 0.124], [1.122, 0.903, 2.024], [7.073, 10.728, 7.355], [9.828, 10.919, 6.323], [4.508, 10.825, 6.167], [1.415, 2.287, 7.572], [4.503, 8.076, 4.571], [2.586, 3.105, 2.769], [8.371, 2.832, 3.72], [8.867, 5.734, 2.28], [10.126, 3.607, 6.108], [3.106, 10.659, 3.357], [6.332, 6.303, 2.926], [5.954, 10.731, 9.702], [10.819, 6.915, 1.452], [5.528, 3.543, 3.137], [9.63, 1.99, 8.258], [0.886, 9.437, 8.03], [10.84, 3.921, 2.961], [7.289, 8.991, 0.559], [8.616, 8.329, 2.605], [9.526, 5.981, 4.741], [8.764, 10.719, 9.586], [2.971, 6.023, 7.806], [9.136, 7.663, 10.099], [4.656, 5.226, 5.543], [0.971, 6.424, 3.91], [4.017, 3.11, 7.411], [7.415, 3.968, 1.254], [8.812, 8.664, 7.604], [8.515, 5.68, 8.046], [5.776, 5.126, 8.552], [4.586, 4.26, 0.622]], "Sn": [[2.04, 10.166, 9.566], [10.486, 4.807, 1.249], [5.966, 2.703, 1.183], [3.199, 1.359, 6.823], [1.736, 7.599, 7.649], [8.25, 7.184, 0.929], [2.021, 1.372, 3.817], [4.964, 6.053, 1.484], [3.754, 4.047, 4.175], [0.288, 2.533, 9.544], [1.831, 9.941, 1.931], [7.411, 4.548, 3.253], [10.239, 6.064, 9.068], [10.274, 7.6, 3.451], [0.201, 4.708, 4.758], [2.799, 3.303, 0.807], [2.723, 7.388, 4.064], [8.127, 9.711, 5.919], [7.638, 1.301, 8.652], [5.1, 10.762, 0.577], [1.721, 7.099, 0.535], [7.585, 10.106, 2.28], [10.823, 1.724, 6.396], [8.897, 6.885, 6.454], [5.688, 4.098, 6.867]], "Zn": [[5.875, 6.726, 4.862], [8.289, 3.181, 5.671], [10.108, 10.635, 0.157], [10.072, 10.136, 8.224], [0.604, 9.665, 5.43], [2.196, 4.246, 7.582]]}}, "structure_relaxed_by_dft": {"cubic_cell_side_angstrom": 10.916, "positions_angstrom": {"In": [[9.967, 1.941, 2.528], [7.557, 8.94, 9.359], [4.929, 10.099, 4.268], [4.947, 9.902, 7.961], [7.337, 4.668, 9.857], [4.518, 6.745, 9.023]], "O": [[3.228, 8.588, 8.73], [2.62, 8.041, 2.132], [0.903, 9.19, 0.245], [3.74, 6.864, 0.083], [4.273, 1.695, 0.913], [2.223, 2.611, 10.047], [9.274, 5.137, 10.578], [7.162, 4.784, 5.378], [2.015, 4.309, 5.411], [5.5, 9.682, 2.268], [6.884, 2.612, 9.971], [10.865, 6.646, 7.167], [1.999, 8.229, 5.749], [1.023, 7.018, 9.578], [0.622, 9.217, 3.416], [1.574, 5.016, 0.761], [0.452, 4.396, 8.807], [3.569, 2.119, 4.905], [7.16, 10.411, 4.282], [6.738, 0.854, 1.384], [3.221, 10.147, 0.324], [9.339, 0.062, 1.87], [7.057, 2.625, 7.103], [9.773, 8.553, 5.22], [1.627, 0.434, 5.758], [10.43, 2.847, 0.538], [0.124, 1.816, 4.358], [3.572, 5.761, 3.032], [0.462, 0.501, 9.823], [7.242, 7.796, 5.679], [5.915, 8.125, 8.408], [3.366, 0.357, 8.542], [6.525, 6.332, 0.122], [1.114, 0.903, 2.014], [7.061, 10.717, 7.348], [9.789, 0.012, 6.323], [4.496, 10.806, 6.158], [1.411, 2.276, 7.562], [4.499, 8.082, 4.561], [2.581, 3.098, 2.763], [8.359, 2.817, 3.724], [8.856, 5.721, 2.27], [10.108, 3.609, 6.104], [3.117, 10.664, 3.339], [6.323, 6.298, 2.919], [5.945, 10.719, 9.692], [10.81, 6.91, 1.46], [5.525, 3.528, 3.141], [9.611, 1.997, 8.253], [0.887, 9.434, 7.999], [10.821, 3.919, 2.959], [7.282, 8.978, 0.558], [8.605, 8.319, 2.608], [9.5, 5.976, 4.726], [8.754, 10.703, 9.583], [2.973, 6.016, 7.791], [9.129, 7.644, 10.096], [4.648, 5.225, 5.532], [0.969, 6.418, 3.916], [4.017, 3.104, 7.399], [7.424, 3.958, 1.262], [8.806, 8.647, 7.599], [8.496, 5.663, 8.025], [5.766, 5.118, 8.545], [4.586, 4.263, 0.626]], "Sn": [[2.038, 10.155, 9.548], [10.478, 4.803, 1.248], [5.969, 2.7, 1.179], [3.191, 1.357, 6.814], [1.732, 7.588, 7.641], [8.236, 7.172, 0.932], [2.014, 1.37, 3.81], [4.951, 6.06, 1.48], [3.75, 4.037, 4.171], [0.288, 2.531, 9.535], [1.837, 9.934, 1.924], [7.407, 4.544, 3.259], [10.221, 6.054, 9.048], [10.265, 7.597, 3.453], [0.195, 4.707, 4.755], [2.802, 3.292, 0.801], [2.724, 7.382, 4.059], [8.121, 9.704, 5.914], [7.634, 1.298, 8.648], [5.096, 10.753, 0.58], [1.717, 7.092, 0.529], [7.578, 10.09, 2.279], [10.803, 1.728, 6.386], [8.883, 6.877, 6.442], [5.681, 4.098, 6.86]], "Zn": [[5.865, 6.727, 4.859], [8.272, 3.161, 5.677], [10.107, 10.597, 0.161], [10.061, 10.126, 8.219], [0.61, 9.651, 5.439], [2.195, 4.241, 7.581]]}}, "run_times": ["melt and quench on the learned potential PET-MAD-S 1.6 (with VASP's single points, to correct its pressure), 4 runs (99 to 104 atoms): 3,632 to 5,500 s each on 16 vCPUs (AMD EPYC).", "r²SCAN+rVV10 relaxation in VASP, 6 runs (99 to 104 atoms): 704 to 3,424 s each on 16 vCPUs (AMD EPYC, Intel Xeon).", "r²SCAN response to a field in VASP, 4 runs (99 to 102 atoms): 2,114 to 2,940 s each on 16 vCPUs (AMD EPYC).", "r²SCAN+rVV10 force constants in VASP, 4 runs (99 to 102 atoms): 1,247 to 1,486 s each on 16 vCPUs (AMD EPYC).", "r²SCAN+rVV10 elastic constants in VASP, 6 runs (99 to 104 atoms): 2,382 to 4,051 s each on 16 vCPUs (AMD EPYC, Intel Xeon).", "HSE06 levels in VASP, 4 runs (99 to 102 atoms): 182 to 407 s each on 16 vCPUs (AMD EPYC).", "r²SCAN optical spectrum in VASP, 4 runs (99 to 102 atoms): 1,373 to 2,480 s each on 16 vCPUs (AMD EPYC).", "melt and quench on the learned potential PET-MAD-S 1.6, 2 runs (102 atoms): 2,024 to 2,833 s each on 16 vCPUs (AMD EPYC, Intel Xeon)."]}